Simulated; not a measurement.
{"formula": "RbSmMo2O8", "space_group": "Pbcn", "property": "point defect", "of": {"defect": "Mg on Sm's site"}, "method": {"name": "DD-RSH-CAM supercell at one k-point, with the atoms held where r²SCAN left them after a search in PBEsol, and corrected for its size", "program": "VASP 6.6.1, with our DFT code for the band gap and the permittivities, and pydefect 0.10.1 for the correction", "known_error": "Four deep acceptors' levels were 0.4 to 1.2 eV deeper than measured."}, "notes": ["Charges from +1 to −1 were calculated, in a supercell of 96 atoms whose images lie 9.6 Å apart. There, at one mean-value k-point, away from Γ, VASP relaxed ten defect structures with PBEsol, and then, with r²SCAN, the best at each charge that the defect held. A relaxation stops, often at its first step in the second functional, once it is predicted to gain under 4 meV more in the first or 8 meV in the second, and that gain is counted. One that runs out of steps may have up to 50 meV left. The size correction (after Kumagai and Oba) uses a static permittivity taken as 6.3 to 10.8 by axis. In our DFT code's perturbation theory with r²SCAN a polar vibration is too near zero in frequency to fix the permittivity, and that vibration is taken as real and very soft.", "This Mg has no valence electron left to give once the defect's charge is −1, so at +1 the further holes are on the host's atoms. Only the nearest neighbours are listed, so longer bonds may be left out.", "The remaining notes are on the crystal's structure and ground state.", "Sm is calculated as trivalent, with its 4f electrons held in the core, so their moment and levels are left out. Its PAW file is pslibrary's, regenerated with an added f projector that was set by agreement with VASP.", "Sm's empty 4f level may really lie below the conduction band, and narrow the gap.", "The gap in r²SCAN is usually too narrow, unless a real 4f level lies inside it."], "caution": "Some of these results are doubtful; see the notes after them.", "values": {"host_band_gap_eV": 7.1, "stable_charges": [1, 0, -1], "transition_levels": [{"charges": "+1/0", "above_valence_band_eV": 1.72, "below_conduction_band_eV": 5.38}, {"charges": "0/-1", "above_valence_band_eV": 2.84, "below_conduction_band_eV": 4.27}]}, "structure": {"cell": {"a": 5.142, "b": 19.161, "c": 8.147}, "sites": [["Rb", "4c", 0, 0.2282, 0.25], ["Sm", "4c", 0, 0.9945, 0.25], ["Mo", "8d", 0.0208, 0.4011, 0.5134], ["O", "8d", 0.1017, 0.3174, 0.9783], ["O", "8d", 0.2253, 0.4037, 0.3393], ["O", "8d", 0.2473, 0.4641, 0.0019], ["O", "8d", 0.2369, 0.41, 0.6834]], "relaxed_in": "r²SCAN", "starting_structure": "a measured one from the Crystallography Open Database"}, "ground_state": {"method": "r²SCAN", "program": "our DFT code", "energy_above_hull_meV_per_atom": 0, "magnetic_order_without_4f_moments": "none"}, "notes_on_the_results": {"notes": ["VASP then ran DD-RSH-CAM on four of the defect's structures and on the perfect cell, with the atoms held. Those are the states that were stable in r²SCAN or might become so, and the hybrid hasn't tested any other charge. The valence-band top is the perfect cell's highest level, moved by r²SCAN's step from its k-point to the true top, and the gap of 7.1 eV is DD-RSH-CAM's by our DFT code. The 4f electrons of Sm are held in the core, so any band edge, level or trapping that they would bring is left out. DD-RSH-CAM's share of exact exchange falls from 100% at short range to 31% at long range, which is the inverse of the crystal's electronic permittivity, and is half way between at 0.4 Å. Where a band edge is made of d levels whose shell isn't full, DD-RSH-CAM's gap can be far too wide: by 1 to 3 eV in the monoxides from MnO to NiO (Liu et al., 2020, J. Phys.: Condens. Matter 32, 015502). In our tests it is 0.7 eV too wide in TiO₂, whose shell is empty, and in LiCoO₂, whose cobalt has no moment, it is 6.5 eV where HSE06 gives 4.2.", "As the Fermi level rises through the gap, the defect's charge goes from +1 to 0, then −1. (+1/0) lies 1.72 eV above the valence-band top and 5.38 eV below the conduction-band bottom. (0/−1) lies 2.84 eV above the valence-band top and 4.27 eV below the conduction-band bottom.", "Counting from the valence-band top, the study from r²SCAN's energies, in HSE06's gap of 5.1 eV, has (+1/0) unsettled at 0.16 eV; (0/−1) at 1.62 eV. That puts (0/−1) 3.49 eV below HSE06's conduction-band bottom. That study's energy at a charge of 0 isn't plain r²SCAN's, whose self-interaction tends to spread a carrier. The trapped hole's energy is taken from its orbital, as calculated in the same structure without that carrier.", "At a charge of −1, it has 6 O at 2.07 to 2.28 Å, where Sm had 8 O at 2.34 to 2.55 Å (of which 2 O are now 3.08 to 3.21 Å away), and lies 0.4 Å off the site. At a charge of 0, with one unpaired electron and 61% of the atoms' spin on one O, it has 6 O at 2.03 to 2.21 Å, where Sm had 8 O at 2.34 to 2.55 Å (of which 2 O are now 3.17 Å away), and lies 0.5 Å off the site. At a charge of +1, it has 6 O at 2.00 to 2.24 Å, where Sm had 8 O at 2.34 to 2.55 Å (of which 2 O are now 3.51 Å away), and lies 0.5 Å off the site, and 8 O atoms have moved 0.7 to 0.9 Å off their sites, and two O have formed a bond of 1.53 Å.", "At a charge of +1, DD-RSH-CAM leaves a force of 2.3 eV/Å, net of any in the perfect cell, on an atom, so that state might gain up to some tenths of an eV by relaxing. With self-interaction taken out, the study in r²SCAN traps a hole 1.62 eV from the valence-band top, at a charge of 0. Methods can differ by half an eV or more on such a carrier, even on one structure.", "In the study in r²SCAN, the last hole at a charge of +1 is bound hardly more deeply, if at all, than one that traps itself in the perfect crystal, which gains 0.86 eV with its self-interaction avoided. So it may belong or pass to the host, and that charge may not be stable.", "The remaining notes are on the crystal's structure and ground state.", "Learned potentials relaxed some other structures of this formula and put them higher, and DFT didn't calculate them, so one may still be lower."]}, "run_times": {"this_property": ["Our DFT code, r²SCAN DFPT permittivity and Born charges with their ground state (48 atoms, 12 k-points): 11 min on 16 vCPUs (Intel Xeon).", "Our DFT code, RPA@r²SCAN dielectric matrix at one q-point with its ground state (48 atoms, 2 k-points, 3,349 empty bands, 100 eV screening cutoff): 3.5 min on 16 vCPUs (AMD EPYC).", "Our DFT code, DD-RSH-CAM single point (48 atoms, 8 k-points): 3.1 min on 32 vCPUs (Intel Xeon).", "Our DFT code, DD-RSH-CAM's screened stand-in single point with band energies (48 atoms, 8 k-points, bands at 1 k-point): 3.5 min on 32 vCPUs (AMD EPYC).", "Our DFT code, r²SCAN single point (48 atoms, 12 k-points): 25 s on 4 vCPUs (Intel Xeon).", "Our DFT code, HSE06 single point with band energies (48 atoms, 8 k-points, bands at 1 k-point): 2.6 min on 32 vCPUs (Intel Xeon).", "Our DFT code, r²SCAN single point with band energies (48 atoms, 24 k-points, bands at 4 k-points): 14 s on 16 vCPUs (AMD EPYC).", "Our DFT code, r²SCAN DFPT Γ-point phonons, permittivity and Born charges with their ground state (48 atoms, 12 k-points): 37 min on 16 vCPUs (Intel Xeon).", "pydefect, finite-size charge corrections, 28 runs: 2 to 5 s each on 4 vCPUs, summing to 91 s.", "Its runs, timed or not, include those on the perfect crystal, and the semilocal search for the defect's structures."]}}